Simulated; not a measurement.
{"formula": "PbFeZr(PO4)3", "space_group": "R3c", "property": "Bader charges", "method": {"name": "r²SCAN+U (U = 2.5 eV on Fe), with Bader's analysis of the density", "program": "our DFT code", "known_error": "In our tests on over 100 crystals, our DFT code's and VASP's mean charges of an element differed by 0.01 e in the median, and by about 0.3 e at most, in perchlorates, where our DFT code's match a calculation with all the electrons."}, "notes": ["A Bader charge is not an oxidation state: in a salt it's usually smaller, and in an alloy it also counts how the atoms share the space.", "Our own script averages the atoms' charges, and gives any maximum of the density on a bond between two like atoms of a non-metal or metalloid to those atoms.", "The values leave out spin–orbit coupling.", "The remaining notes are on the crystal's structure and ground state.", "In our tests on oxides, the gap in r²SCAN with a U missed measured ones by 0.5 eV on average, and was about as often too wide as too narrow.", "r²SCAN+U can choose the wrong magnetic order, or give one to a crystal that really has none."], "structure": {"cell": {"a": 8.69, "c": 23.378}, "sites": [["Pb", "6a", 0, 0, 0.0013], ["Fe", "6a", 0, 0, 0.1418], ["Zr", "6a", 0, 0, 0.3405], ["P", "18b", 0.0119, 0.2934, 0.236], ["O", "18b", 0.0168, 0.1994, 0.8938], ["O", "18b", 0.0464, 0.2127, 0.183], ["O", "18b", 0.1516, 0.4625, 0.9566], ["O", "18b", 0.1779, 0.478, 0.2451]], "relaxed_in": "r²SCAN+U (U = 2.5 eV on Fe)", "starting_structure": "a calculated one from the Materials Project"}, "values": {"mean_charges_e": {"Pb": 1.53, "Fe": 2.08, "Zr": 2.82, "P": 3.9, "O": -1.51}, "mean_basin_volumes_Å3": {"Pb": 25.8, "Fe": 7.7, "Zr": 9.9, "P": 2.8, "O": 16.5}}, "ground_state": {"method": "r²SCAN+U", "program": "our DFT code", "energy_above_hull_meV_per_atom": 0, "magnetic_order": "antiferromagnetic"}, "notes_on_the_results": {"notes": ["The basins leave out 2% of the cell, where the density is under 0.001 electrons per bohr³."]}, "run_times": {"this_property": ["Our DFT code, r²SCAN+U single point with Bader charges (36 atoms, 108 k-points, spin-polarised): 2.8 min on 16 vCPUs (Intel Xeon)."]}}